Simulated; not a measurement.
{"formula": "C18H16ClNO", "space_group": "P2_1", "property": "effective masses", "method": {"name": "r²SCAN+rVV10 without spin–orbit coupling or phonons, as the bare bands' conductivity masses, averaged over each edge's carriers at 300 K", "program": "The DFT code and BoltzTraP2 26.3.1"}, "notes": ["A carrier's mass is the harmonic mean over directions.", "The distance to the next band is the least at one k-point, among the states within 0.1 eV of the edge.", "A density-of-states mass gives the effective density of states at 300 K, and can lie under the conductivity mass where a band isn't parabolic.", "Values are capped at 50 mₑ. A heavier mass is only rough, and the interpolation's noise can make it far too light.", "Coordinates of k are in the reciprocal axes of the conventional cell.", "The remaining notes are on the crystal's structure and ground state.", "In a crystal of molecules, the gap in r²SCAN+rVV10 was typically 35 to 45% narrower than by G₀W₀ in our tests."], "caution": "Some of these results are doubtful; see the notes after them.", "structure": {"cell": {"a": 10.597, "b": 5.256, "c": 12.791, "beta": 88.6}, "sites": [["C", "2a", 0.0112, 0, 0.2124], ["C", "2a", 0.0522, 0.0175, 0.1129], ["C", "2a", 0.0642, 0.8597, 0.6701], ["C", "2a", 0.1009, 0.6396, 0.745], ["C", "2a", 0.1135, 0.7687, 0.5632], ["C", "2a", 0.1644, 0.8912, 0.069], ["C", "2a", 0.2151, 0.6739, 0.1156], ["C", "2a", 0.2234, 0.9853, 0.9775], ["C", "2a", 0.2432, 0.8743, 0.5341], ["C", "2a", 0.3084, 0.5586, 0.6698], ["C", "2a", 0.3232, 0.5591, 0.0745], ["C", "2a", 0.331, 0.8683, 0.936], ["C", "2a", 0.3412, 0.759, 0.6025], ["C", "2a", 0.3819, 0.6561, 0.9845], ["C", "2a", 0.3982, 0.4428, 0.7312], ["C", "2a", 0.446, 0.2287, 0.3373], ["C", "2a", 0.4658, 0.8437, 0.5995], ["C", "2a", 0.4775, 0.0269, 0.2716], ["H", "2a", -0.001, 0.6395, 0.9403], ["H", "2a", 0.0381, 0.3822, 0.3295], ["H", "2a", 0.046, 0.7967, 0.5012], ["H", "2a", 0.0633, 0.8898, 0.2691], ["H", "2a", 0.1064, 0.0403, 0.6926], ["H", "2a", 0.1586, 0.7072, 0.8088], ["H", "2a", 0.168, 0.5916, 0.1836], ["H", "2a", 0.1842, 0.1516, 0.9397], ["H", "2a", 0.2428, 0.0816, 0.5412], ["H", "2a", 0.2669, 0.8301, 0.4522], ["H", "2a", 0.3604, 0.3908, 0.1119], ["H", "2a", 0.3759, 0.9403, 0.8648], ["H", "2a", 0.3695, 0.2866, 0.7817], ["H", "2a", 0.4066, 0.9369, 0.2244], ["H", "2a", 0.4657, 0.5651, 0.952], ["H", "2a", 0.4937, 0.9997, 0.5485], ["O", "2a", 0.1253, 0.4953, 0.5769], ["N", "2a", 0.1806, 0.4681, 0.6777], ["Cl", "2a", 0.2914, 0.3395, 0.3416]], "relaxed_in": "r²SCAN+rVV10", "starting_structure": "a measured one from the Crystallography Open Database"}, "values": {"electron_mass_mₑ": 2.4, "electron_masses_by_direction_mₑ": {"along a": 1.5, "along b": 1.7, "along c": "over 50"}, "electron_density_of_states_mass_mₑ": 2.9, "effective_density_of_conduction_states_at_300_K_per_cm3": 1.2e+20, "conduction_bottom_at": "Γ", "distance_to_the_next_conduction_band_eV": 0.17, "hole_mass_mₑ": 37, "hole_masses_by_direction_mₑ": {"along b": 18, "at 5° from [10−1]": "over 50", "at 6° from [101]": "over 50"}, "hole_density_of_states_mass_mₑ": 19, "effective_density_of_valence_states_at_300_K_per_cm3": 2.1e+21, "valence_top_at": "near k = (0.5, 0.44, 0.5)", "distance_to_the_next_valence_band_eV": 0.0}, "ground_state": {"method": "r²SCAN+rVV10", "program": "dft", "energy_above_hull_meV_per_atom": 269, "magnetic_order": "none"}, "notes_on_the_results": {"notes": ["Electrons, whose edge lies at Γ: 1.49 mₑ along a, 1.74 along b and 1200 along c, with a harmonic mean of 2.40. Their density-of-states mass, with all bands and valleys, is 2.92 mₑ. At the edge's own wavevector, the next band lies 0.37 eV higher. Among the states within 0.1 eV of the edge, that vertical distance falls to about 0.17 eV.", "Holes, whose edge lies at a point near k = (0.5, 0.44, 0.5): 18.5 mₑ along b, 63 at 5° from [10−1] and 83 at 6° from [101], with a harmonic mean of 36.5. Their density-of-states mass, with all bands and valleys, is 19.1 mₑ. At the edge's own wavevector, the next band lies 0.01 eV lower. Among the states within 0.1 eV of the edge, that vertical distance falls to zero.", "HSE06 puts the valence top at zone-boundary point k = (0, 0.5, 0), so the holes' masses may differ from these."], "on_the_method": {"known_error": "We have no test on crystals of molecules or on bands as narrow as its holes', whose masses depend strongly on the functional, and whose real carriers often hop as small polarons."}}, "run_times": {"this_property": ["r²SCAN+rVV10 single point with band energies, 6 runs (74 atoms, 16 k-points): from 12 s (bands at 1 k-point) to 3.3 min (bands at 320 k-points) on 16 vCPUs, summing to 8.9 min.", "BoltzTraP2, band interpolation and Boltzmann transport (74 atoms, 6 bands, 387 irreducible k-points): 3 s on 4 vCPUs (AMD EPYC).", "Together these used 2.4 vCPU-hours."]}}